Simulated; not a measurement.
{"formula": "K3Yb(PO4)2", "space_group": "C2/m", "property": "Bader charges", "method": {"name": "r²SCAN, with Bader's analysis of the density", "program": "our DFT code", "known_error": "In our tests on over 100 crystals, our DFT code's and VASP's mean charges of an element differed by 0.01 e in the median, and by about 0.3 e at most, in perchlorates, where our DFT code's match a calculation with all the electrons."}, "notes": ["A Bader charge is not an oxidation state: in a salt it's usually smaller, and in an alloy it also counts how the atoms share the space.", "Our own script averages the atoms' charges, and gives any maximum of the density on a bond between two like atoms of a non-metal or metalloid to those atoms.", "The values leave out spin–orbit coupling.", "The remaining notes are on the crystal's structure and ground state.", "r²SCAN binds trivalent Yb too weakly, by about 0.6 eV for each Yb atom beyond its usual error, and divalent YbCl₂ by 0.4, in our tests against measurement. It also puts Yb's filled 4f levels too high, which narrows the gap of a compound of divalent Yb or closes it.", "Beside the open 4f shell of trivalent Ce, Eu or Yb, the gap in r²SCAN usually opens at the 4f levels, and was 4 to 8 times too narrow in our tests on five oxides.", "With spin–orbit coupling a gap in r²SCAN is usually too narrow, so it needn't be nearer the real one than the gap without.", "r²SCAN can choose the wrong magnetic order, or give one to a crystal that really has none."], "caution": "The crystal's structure or ground state is in some doubt; see the notes after the results.", "values": {"mean_charges_e": {"K": 0.87, "Yb": 2.25, "P": 3.86, "O": -1.57}, "mean_basin_volumes_Å3": {"K": 19.0, "Yb": 12.3, "P": 2.8, "O": 16.5}}, "structure": {"cell": {"a": 9.506, "b": 5.577, "c": 7.804, "beta": 91.08}, "sites": [["K", "2a", 0, 0, 0], ["K", "4i", 0.3114, 0, 0.2433], ["Yb", "2c", 0, 0, 0.5], ["P", "4i", 0.3461, 0, 0.7253], ["O", "4i", 0.2178, 0, 0.6009], ["O", "4i", 0.2977, 0, 0.9089], ["O", "8j", 0.0623, 0.2742, 0.3096]], "relaxed_in": "r²SCAN", "starting_structure": "a guess, made by putting other elements into another crystal's structure, and relaxing or resizing it with learned potentials"}, "ground_state": {"method": "r²SCAN", "program": "our DFT code", "energy_above_hull_meV_per_atom": 6, "magnetic_order": "ferromagnetic", "kind_of_order_is_decided_in_this_method": false}, "notes_on_the_results": {"notes": ["The remaining notes are on the crystal's structure and ground state.", "The crystal lies 6 meV per atom above another structure of this formula, one built by analogy with a form of K₃TmP₂O₈, in space group P2_1/m.", "The magnetic order is undecided, since the lowest states are too close to rank with confidence.", "The gap depends on the order: in r²SCAN and on the same k-points, another state, with opposed spins and no net moment, has a gap that is 0.09 eV wider."]}, "run_times": {"this_property": ["Our DFT code, r²SCAN single point with Bader charges (14 atoms, 180 k-points, spin-polarised): 1.9 min on 16 vCPUs (Intel Xeon)."]}}